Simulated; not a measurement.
{"formula": "Ag2InGaTe4", "space_group": "I-42m", "property": "Seebeck coefficient against doping and temperature", "of": {"carriers": "holes"}, "method": {"name": "Boltzmann equation at a constant relaxation time, on HSE06's bands with spin–orbit coupling, as our own script fitted them to its levels and r²SCAN's", "program": "The DFT code and BoltzTraP2 26.3.1", "known_error": "In our tests on five undoped semimetals at 300 K, it had the wrong sign in two, and missed the measured coefficients by 8 to 79 μV/K, while it gave another, Fe₂VAl, a false gap of about 1 eV. In later tests with the DFT code on ScAs and WSi₂, whose bands overlap by over 1 eV, it had the right signs, and missed their small coefficients by up to 7 μV/K. In our tests on 16 doped crystals with gaps under 1 eV in r²SCAN, it missed 66 measured coefficients by 20 μV/K in the median, and nine in ten by under 70."}, "notes": ["BoltzTraP2 interpolated the bands from 145 k-points that symmetry leaves distinct, and misses further points near the edges by about 2 meV.", "Each mass is that of one parabolic band with as many holes and the same conductivity or Seebeck coefficient. Those are of the holes alone, and count the undoped crystal's own among them.", "The values without an axis are for grains of all orientations side by side.", "While one sign of carrier conducts, the coefficient depends on how the relaxation time changes with energy, and not on its length. The second set of values has scattering in proportion to the density of states, which in doped crystals missed measurements by more, nearly always falling short, and sometimes had the wrong sign.", "Doping only moves the Fermi level in the static crystal's bands, which is crude at 10²¹ per cm³. Phonon drag and polarons are left out, and whether the crystal can be so doped or so heated isn't calculated.", "The remaining notes are on the crystal's structure and ground state.", "r²SCAN+rVV10 puts Cu's and Ag's filled d levels too high, so such a compound's gap is typically 0.6 to 1.1 eV too narrow, and can close.", "With spin–orbit coupling a gap in r²SCAN+rVV10 is usually too narrow, so it needn't be nearer the real one than the gap without."], "caution": "Some of these results are doubtful; see the notes after them.", "values": {"net_doping_per_cm3": [1e+18, 1e+19, 1e+20, 1e+21], "seebeck_coefficient_microvolt_per_K": {"300 K": [342, 187, 93, 32], "600 K": [467, 319, 165, 66], "900 K": [-30, 365, 222, 96]}, "seebeck_coefficient_with_scattering_by_density_of_states_microvolt_per_K": {"300 K": [223, 67, 40, 1], "600 K": [122, 180, 78, 6], "900 K": [-267, 57, 114, 19]}, "seebeck_coefficient_by_axis_microvolt_per_K": {"a": {"300 K": [329, 178, 92, 33], "600 K": [460, 313, 164, 70], "900 K": [-36, 362, 222, 102]}, "c": {"300 K": [386, 214, 96, 28], "600 K": [484, 334, 168, 57], "900 K": [-13, 372, 221, 82]}}, "conductivity_over_relaxation_time_1e18_per_ohm_m_s": {"300 K": [0.082, 0.67, 5.2, 43], "600 K": [0.061, 0.57, 5.1, 42], "900 K": [0.19, 0.54, 4.9, 40]}, "conductivity_over_relaxation_time_by_axis_1e18_per_ohm_m_s": {"a": {"300 K": [0.095, 0.74, 5.4, 45], "600 K": [0.066, 0.6, 5.3, 44], "900 K": [0.21, 0.56, 5.0, 42]}, "c": {"300 K": [0.055, 0.53, 4.9, 41], "600 K": [0.052, 0.49, 4.7, 39], "900 K": [0.17, 0.48, 4.5, 35]}}, "undoped_seebeck_coefficient_microvolt_per_K": {"300 K": -472, "600 K": -275, "900 K": -200}, "undoped_seebeck_coefficient_with_scattering_by_density_of_states_microvolt_per_K": {"300 K": -716, "600 K": -377, "900 K": -255}, "undoped_seebeck_coefficient_by_axis_microvolt_per_K": {"a": {"300 K": -444, "600 K": -274, "900 K": -205}, "c": {"300 K": -545, "600 K": -276, "900 K": -187}}, "undoped_conductivity_over_relaxation_time_1e18_per_ohm_m_s": {"300 K": 0.00013, "600 K": 0.028, "900 K": 0.23}, "undoped_conductivity_over_relaxation_time_by_axis_1e18_per_ohm_m_s": {"a": {"300 K": 0.00014, "600 K": 0.03, "900 K": 0.25}, "c": {"300 K": 0.00011, "600 K": 0.024, "900 K": 0.2}}, "undoped_carriers_of_each_sign_per_cm3": {"300 K": 300000000000000.0, "600 K": 8.7e+16, "900 K": 9.5e+17}, "fermi_level_below_the_valence_band_top_eV": {"300 K": [-0.03, 0.04, 0.16, 0.45], "600 K": [-0.15, -0.03, 0.13, 0.44], "900 K": [-0.26, -0.12, 0.09, 0.41]}, "conductivity_mass_in_electron_masses": {"300 K": [0.35, 0.42, 0.54, 0.65], "600 K": [0.48, 0.5, 0.55, 0.67], "900 K": [0.54, 0.55, 0.58, 0.7]}, "seebeck_mass_in_electron_masses": {"300 K": [0.31, 0.4, 0.71, 1.1], "600 K": [0.56, 0.59, 0.76, 1.1], "900 K": [0.73, 0.74, 0.83, 1.1]}, "highest_power_factor_over_relaxation_time_1e10_W_per_m_K2_s": {"300 K": 4.8, "600 K": 18, "900 K": 37}, "doping_at_that_power_factor_per_cm3": {"300 K": 2e+20, "600 K": 1e+21, "900 K": 1e+21}, "seebeck_coefficient_at_that_power_factor_microvolt_per_K": {"300 K": 66, "600 K": 66, "900 K": 96}, "with_a_coefficient_of_at_least_100_microvolt_per_K": {"highest_power_factor_over_relaxation_time_1e10_W_per_m_K2_s": {"300 K": 4.4, "600 K": 17, "900 K": 37}, "doping_at_that_power_factor_per_cm3": {"300 K": 8e+19, "600 K": 3e+20, "900 K": 9e+20}, "seebeck_coefficient_at_that_power_factor_microvolt_per_K": {"300 K": 100, "600 K": 102, "900 K": 101}}, "gap_of_these_bands_eV": 0.43}, "structure": {"cell": {"a": 6.249, "c": 12.999}, "sites": [["Ag", "4d", 0, 0.5, 0.25], ["In", "2a", 0, 0, 0], ["Ga", "2b", 0, 0, 0.5], ["Te", "8i", 0.2372, 0.2372, 0.3763]], "relaxed_in": "r²SCAN+rVV10", "starting_structure": "a calculated one from the Alexandria database"}, "ground_state": {"method": "r²SCAN+rVV10", "program": "dft", "energy_above_hull_meV_per_atom": 18, "magnetic_order": "none"}, "notes_on_the_results": {"notes": ["The bands are r²SCAN's, corrected by a fit to HSE06's own levels at 47 k-points. Near the edges the fit misses a point that is left out of it by about 8 meV, on average.", "The bands have a gap of 0.43 eV, against a gap of 0.04 eV in r²SCAN with spin–orbit coupling. HSE06 was made self-consistent on a thin k-mesh, which can widen a narrow gap by about 0.05 eV.", "Within 0.3 eV of their top, the valence bands have maxima at Γ (one valley) and at Γ (one valley, 0.15 eV lower).", "The undoped crystal's own electrons and holes change the coefficient by 10 μV/K or more up to 10¹⁸ per cm³ at 600 K and up to 10¹⁹ at 900 K, and the second set's often at heavier doping and lower temperature too. Those values, of which some even have their sign reversed, hang on the gap, and on giving electrons and holes the same relaxation time.", "The undoped values hang on the gap, and the coefficient above all on the assumption that electrons and holes have the same relaxation time. At 300 and 600 K they hold only for a perfect crystal, since a real one's defects can outnumber so few carriers.", "The highest power factor is sought among the dopings of 10¹⁷ to 10²¹ per cm³ that give the coefficient the carriers' own sign, and leave the Fermi level within 0.5 eV of the gap. At 600 and 900 K it is still rising at one of those limits. At 300, 600 and 900 K its coefficient is under 100 μV/K in size, so the carriers' own conduction of heat would leave a poor thermoelectric.", "The remaining notes are on the crystal's structure and ground state.", "Another structure of this formula, one from the Materials Project in space group I-4, lies 17 meV per atom below the crystal."]}, "run_times": {"this_property": ["r²SCAN single point, 2 runs (8 atoms): 11 s (36 k-points) and 19 s (147 k-points) on 4 vCPUs (Intel Xeon).", "r²SCAN single point with band energies, 4 runs (8 atoms, 5×5×5 k-mesh): from 20 s (bands at 10 k-points) to 55 s (bands at 61 k-points) on 4 vCPUs (Intel Xeon), summing to 2.0 min.", "r²SCAN+SOC single point with band energies, 5 runs (8 atoms, 75 k-points): from 12 s (bands at 18 k-points) to 36 s (bands at 74 k-points) on 16 vCPUs (AMD EPYC), summing to 1.8 min.", "r²SCAN+SOC single point with band energies (8 atoms, 75 k-points, bands at 5 k-points): 33 s on 4 vCPUs (AMD EPYC).", "Gaussian-process model of a hybrid's correction to the bands, 4 runs: 1 to 3 s each on 4 vCPUs (AMD EPYC), summing to 8 s.", "HSE06+SOC single point with band energies, 3 runs (8 atoms, 16 k-points, light settings): from 2.2 min (bands at 12 k-points) to 2.7 min (bands at 18 k-points) on 16 vCPUs (AMD EPYC), summing to 7.2 min.", "BoltzTraP2, band interpolation and Boltzmann transport (8 atoms, 10 bands, 145 irreducible k-points): 9 s on 4 vCPUs (AMD EPYC).", "BoltzTraP2, band interpolation and search for valleys (8 atoms, 10 bands, 145 irreducible k-points): 6 s on 4 vCPUs (AMD EPYC).", "Together these used 2.6 vCPU-hours."]}}